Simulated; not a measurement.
{"formula": "Zn3(HPO4)(SeO3)2·H2O", "space_group": "P-1", "property": "orbital make-up of the electronic states", "method": {"name": "r²SCAN, with Löwdin's projections of the states", "program": "our DFT code", "known_error": "In our tests on 61 crystals, our DFT code and VASP agreed within 0.05 eV on a centre and 1 point on a share nine times in ten, but another choice of orbitals often changes a share by 10 to 60% of itself, and typically moves a centre by 0.1 eV, or by 0.3 for an early metal's d and 0.7 for a metal's p."}, "notes": ["Our DFT code projects the states on free atoms' orbitals, made orthogonal by Löwdin's method, and our own script averages over energy, so counts and shares are approximate.", "A shell's centre is the mean energy of the middle 80% of its filled states, over all its element's atoms, and its marks are the means around their 10% and 90% points. Its count includes its share of the bonds, so a formally empty shell has one too.", "What a shell has below the lowest energy that is counted, as in the 2s bands of N, O and F, is left out, so its count can be short.", "In our tests against measurement (in arXiv:1505.05245 and arXiv:2007.11150), r²SCAN put the d states of Zn and Cd 1.6 to 3.2 eV too high.", "Energies are from the valence-band top, and states are counted down to −12 eV, or −17 for Zn 3d. A shell may have gaps between its marks, so its centre is a mean and needn't be a level. Weight in a distant band can pull a mark far out, and the centre too.", "The shares of the highest filled and the lowest empty state are means over any states that are degenerate with them. Those within 0.3 eV can differ, since a flatter band nearby can outweigh that state.", "The rest of the states lies in shells that aren't named, such as most elements' outer s, or in no orbital, as between the atoms. Most metals' empty p shells aren't projected on, so their neighbours' counts and shares take in part of that weight.", "These states are calculated without spin–orbit coupling, which would split Se 4p.", "The remaining notes are on the crystal's structure and ground state.", "The gap in r²SCAN is typically 20 to 30% too narrow, by our tests."], "values": {"filled_shells": {"Zn 3d": {"electrons_per_atom": 9.9, "centre_eV": -4.08, "lower_mark_eV": -5.5, "upper_mark_eV": -2.2}, "H 1s": {"electrons_per_atom": 0.4, "centre_eV": -7.33, "lower_mark_eV": -9.4, "upper_mark_eV": -3.8}, "P 3p": {"electrons_per_atom": 1.1, "centre_eV": -5.52, "lower_mark_eV": -8.1, "upper_mark_eV": -2.6}, "Se 4p": {"electrons_per_atom": 2.1, "centre_eV": -4.75, "lower_mark_eV": -6.7, "upper_mark_eV": -1.3}, "O 2p": {"electrons_per_atom": 5.1, "centre_eV": -3.11, "lower_mark_eV": -6.9, "upper_mark_eV": -0.7}}, "shares_within_0.3_eV_of_the_valence_band_top_percent": {"O 2p": 79, "Zn 3d": 15, "Se 4p": 2, "the rest": 4}, "shares_within_0.3_eV_of_the_conduction_band_bottom_percent": {"Se 4p": 51, "O 2p": 25, "H 1s": 1, "the rest": 23}, "shares_of_the_highest_filled_state_percent": {"O 2p": 78, "Zn 3d": 20, "Se 4p": 1, "the rest": 2}, "shares_of_the_lowest_empty_state_percent": {"Se 4p": 48, "O 2p": 24, "H 1s": 1, "the rest": 27}}, "structure": {"cell": {"a": 7.856, "b": 8.049, "c": 8.827, "alpha": 66.28, "beta": 68.69, "gamma": 69.78}, "sites": [["Zn", "1a", 0, 0, 0], ["Zn", "1h", 0.5, 0.5, 0.5], ["Zn", "2i", 0.0296, 0.6649, 0.805], ["Zn", "2i", 0.1719, 0.3056, 0.5836], ["H", "2i", 0.1267, 0.9652, 0.3011], ["H", "2i", 0.1857, 0.0534, 0.4008], ["H", "2i", 0.414, 0.8911, 1.0254], ["P", "2i", 0.3165, 0.2451, 0.8868], ["Se", "2i", 0.214, 0.5683, 0.2175], ["Se", "2i", 0.3406, 0.8431, 0.6905], ["O", "2i", 0.0454, 0.44, 0.3299], ["O", "2i", 0.0604, 0.7769, 0.2354], ["O", "2i", 0.1442, 0.0793, 0.2995], ["O", "2i", 0.1452, 0.8217, 0.865], ["O", "2i", 0.1587, 0.3943, 0.9537], ["O", "2i", 0.264, 0.0571, 0.9588], ["O", "2i", 0.2729, 0.0568, 0.5511], ["O", "2i", 0.2959, 0.7026, 0.6145], ["O", "2i", 0.3098, 0.4908, 0.3855], ["O", "2i", 0.3632, 0.3063, 0.6898], ["O", "2i", 0.4927, 0.2319, 0.9386]], "relaxed_in": "r²SCAN", "starting_structure": "a measured one from the Crystallography Open Database"}, "ground_state": {"method": "r²SCAN", "program": "our DFT code", "energy_above_hull_meV_per_atom": 0, "magnetic_order": "none"}, "run_times": {"this_property": ["Our DFT code, r²SCAN single point with density of states (40 atoms, 4×4×4 k-mesh, 448-point k-mesh for the density of states): 2.2 min on 16 vCPUs (AMD EPYC)."]}}